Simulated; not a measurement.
{"formula": "HgC4N2H4Cl2", "space_group": "C2/m", "property": "quasiparticle band gap", "method": {"name": "G₀W₀ from r²SCAN, without phonons or spin–orbit coupling, but for the values that name the coupling", "program": "dft", "known_error": "In our tests on 16 semiconductors with heavy atoms, none an oxide, G₀W₀ from r²SCAN missed the measured band gap by 0.2 eV on average without spin–orbit coupling, and by 0.13 with it."}, "notes": ["For the gap with spin–orbit coupling, each band edge is moved as the coupling moves it in r²SCAN.", "Excitons absorb light below this gap: in our calculations on halides by 0.1 eV in a network with a narrow gap, as in PbI₂, and by 0.5 to 2.3 eV where the gap is wide or the complexes are separate, as in NaCl, LiF and Cs₂TiBr₆.", "The DFT code gives the quasiparticle levels, and our own scripts extrapolate them in plane waves and k-points and interpolate them onto a denser mesh of k-points.", "Coordinates of k are in the reciprocal axes of the conventional cell."], "caution": "The crystal's structure or ground state is in some doubt; see the notes after the results.", "values": {"band_gap_eV": 4.56, "gap_type": "indirect", "valence_top_at": "Γ", "conduction_bottom_at": "zone-boundary point k = (1, 0, −0.5)", "least_direct_gap_eV": 4.85, "least_direct_gap_at": "zone-boundary point k = (1, 0, −0.5)", "numerical_error_eV": 0.06, "quasiparticle_weight_at_valence_top": 0.78, "quasiparticle_weight_at_conduction_bottom": 0.78, "gap_between_the_same_states_in_r²SCAN_eV": 2.44, "gap_between_the_same_states_with_bare_exchange_eV": 10.9, "band_gap_with_spin_orbit_eV": 4.51, "least_direct_gap_with_spin_orbit_eV": 4.79}, "structure": {"cell": {"a": 11.702, "b": 7.568, "c": 3.786, "beta": 94.99}, "sites": [["Hg", "2a", 0, 0, 0], ["C", "8j", 0.0904, 0.4083, 0.9047], ["N", "4g", 0, 0.3185, 0], ["H", "8j", 0.1629, 0.3335, 0.8249], ["Cl", "4i", 0.1631, 0, 0.5436]], "relaxed_in": "r²SCAN+rVV10", "starting_structure": "a measured one from the Crystallography Open Database"}, "ground_state": {"method": "r²SCAN+rVV10", "program": "dft", "energy_above_hull_meV_per_atom": 259, "band_gap_eV": 2.42, "band_gap_with_spin_orbit_eV": 2.38, "magnetic_order": "none"}, "notes_on_the_results": {"notes": ["G₀W₀ starts from r²SCAN without rVV10, whose gap on this structure is 2.44 eV.", "On 48 k-points, with the screening and the empty bands cut off at 100 eV, G₀W₀'s gap is an unconverged 4.36 eV. Extrapolating the mesh, from 16 and 48 points, changes that by 0.00 eV. Extrapolating the basis, by runs with harder PAW files and cutoffs of up to 260 eV on a coarser mesh, and by a remainder that is fitted to higher cutoffs in small cells, changes it by +0.19 eV. The numerical error is about ±0.06 eV, mostly from the basis.", "The remaining notes are on the crystal's structure and ground state.", "Its volume ends 6% smaller than in the measured structure from which it began. The calculation leaves out thermal and zero-point expansion.", "Learned potentials relaxed some other structures of this formula and put them higher, and DFT didn't calculate them, so one may still be lower."]}, "run_times": {"this_property": ["G₀W₀@r²SCAN quasiparticle energies with their ground state, 5 runs (13 atoms): from 8 s (2 k-points, 411 bands, 100 eV screening cutoff) to 54 s (2 k-points, 1,622 bands, 260 eV screening cutoff) on 4 vCPUs (Intel Xeon), summing to 2.0 min.", "G₀W₀@r²SCAN quasiparticle energies with their ground state (13 atoms, 48 k-points, 411 bands, 100 eV screening cutoff): 23 s on 16 vCPUs (Intel Xeon).", "r²SCAN+rVV10 single point with band energies (13 atoms, 54 k-points, bands at 17 k-points): 13 s on 4 vCPUs (Intel Xeon).", "r²SCAN single point, 2 runs (13 atoms): 7 s (54 k-points) and 10 s (240 k-points) on 4 vCPUs (AMD EPYC).", "r²SCAN single point with band energies (13 atoms, 54 k-points, bands at 118 k-points): 7 s on 16 vCPUs (AMD EPYC).", "r²SCAN single point with band energies, 2 runs (13 atoms, 54 k-points): 8 s (bands at 22 k-points) and 9 s (bands at 15 k-points) on 4 vCPUs (AMD EPYC).", "r²SCAN+SOC single point with band energies (13 atoms, 54 k-points, with a search for the band edges over many further k-points): 11 s on 16 vCPUs (Intel Xeon).", "Together these used 22 vCPU-minutes."]}}